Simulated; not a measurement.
{"formula": "Mn5Si3", "space_group": "Cmmm", "property": "a calculation that gave no result", "of": {"calculation": "magnetocrystalline anisotropy", "settings": {"functional": "r2SCAN", "self-consistent": false}}, "method": {"name": "magnetocrystalline anisotropy, for the crystal as relaxed in r²SCAN", "program": "dft"}, "notes": ["The remaining notes are on the crystal's structure and ground state.", "r²SCAN can give a metal moments that are too large, or that the real one lacks, and can choose the wrong order."], "caution": "The crystal's structure or ground state is in some doubt; see the notes after the results.", "structure": {"cell": {"a": 6.989, "b": 7.513, "c": 3.664}, "sites": [["Mn", "2a", 0, 0, 0], ["Mn", "4e", 0.25, 0.25, 0], ["Mn", "4h", 0.2793, 0, 0.5], ["Si", "2b", 0.5, 0, 0], ["Si", "4j", 0, 0.2267, 0.5]], "relaxed_in": "r²SCAN", "starting_structure": "a calculated one from the Alexandria database"}, "ground_state": {"method": "r²SCAN", "program": "dft", "energy_above_hull_meV_per_atom": 121, "magnetic_order": "antiferromagnetic", "kind_of_order_is_decided_in_this_method": false}, "notes_on_the_results": {"notes": ["The anisotropy is not settled, since the spins' response to spin–orbit coupling comes out unstable. An unstable response may be the method's fault, or the calculated collinear order may be no minimum.", "The remaining notes are on the crystal's structure and ground state.", "The crystal lies 121 meV per atom above another structure of this formula, a measured one (COD 9016260) in space group P6_3/mcm.", "The magnetic order is undecided, since the lowest states are too close to rank with confidence.", "In its magnetic order, a distortion shifts atoms by up to 0.05 Å, which is averaged out in the structure that is given."]}, "run_times": {"this_calculation": ["r²SCAN single point with force-theorem magnetic anisotropy, stopped by an error, 3 runs (16 atoms, 250 k-points, spin-polarised): 70 s to 4.8 min each on 16 vCPUs, summing to 9.1 min."]}}